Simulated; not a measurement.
{"formula": "La2CoB10", "space_group": "Pbam", "property": "relaxed structure and formation energy", "method": {"name": "r²SCAN", "program": "dft", "known_error": "On alloys and other crystals with few anions or none in our tests, it missed measured formation enthalpies by 0.05 eV per atom and volumes by 1.5% on average. Its competing phases and elements may have used one too. Put on one zero, their energies agreed within 0.13 meV per atom in nine of ten, but about one magnetic run in fifty ended in another state."}, "notes": ["A learned potential took the relaxation's first steps, and DFT finished it. No distortion of lower symmetry was looked for, except any that an order of spins or orbitals brings, so the crystal may be unstable against one.", "The hull is built from a list of measured and predicted phases of these elements, in the same method. Most of those were relaxed by a learned potential and then loosely by DFT, which in a few left the potential's cell as it was.", "In our tests the cohesive energies of 22 transition metals missed by 0.4 eV per atom on average, and a compound carries its elements' errors in proportion.", "The states at the Fermi level are averaged over about 0.1 eV.", "A label such as B1 counts that element's sites, in the structure's order.", "The formation energy is relative to double hcp La, ferromagnetic fcc Co (lower in r²SCAN than its usual form) and α-rhombohedral B.", "Our list of phases has no other structure of this formula, so none was compared.", "r²SCAN puts the magnetic metals Cr, Fe and Co too low in energy beside many of their compounds, so one that has been made can seem unstable, most of all where that element is among its competing phases. In our tests, the formation energies of CoSb, Co₂P, Zr₂Co, HfCo₂, FeGe, FeSi and Cr₃Si lay about 0.1 to 0.2 eV per atom above measured ones, but those of Pt's alloys with Cr or Fe (CrPt₃, FePt, FePt₃ and Fe₃Pt) lay about as far below."], "values": {"formation_energy_eV_per_atom": -0.621, "energy_above_hull_meV_per_atom": 0, "cohesive_energy_eV_per_atom": 6.35, "band_gap_eV": 0.0, "states_at_fermi_level_per_eV_per_atom": 0.21, "unenhanced_sommerfeld_coefficient_mJ_per_K2_per_mol_of_atoms": 0.49, "density_g_per_cm3": 5.46, "volume_Å3_per_atom": 10.4, "magnetic_order": "none", "dimensions_of_bonding": 3, "is_polar": false, "nearest_neighbours_Å": {"B–B": 1.71, "Co–B": 2.11, "La–B": 2.9}, "neighbours": {"La": "20 B at 2.90 to 3.07 Å, 2 Co at 3.11 Å and 3 La (1 at 3.78 and 2 at 3.86 Å)", "Co": "8 B (4 at 2.11, 2 at 2.12 and 2 at 2.16 Å) and 4 La at 3.11 Å", "B1": "4 B (1 at 1.71, 1 at 1.75 and 2 at 1.78 Å), 1 Co at 2.12 Å and 4 La (2 at 2.90 and 2 at 3.07 Å)", "B2": "4 B (1 at 1.73, 1 at 1.77 and 2 at 1.78 Å), 1 Co at 2.16 Å and 4 La (2 at 2.92 and 2 at 3.01 Å)", "B3": "5 B at 1.71 to 1.78 Å and 4 La (2 at 2.96 and 2 at 3.01 Å)", "B4": "4 B (1 at 1.71 and 3 at 1.78 Å), 1 Co at 2.11 Å and 4 La at 2.96 to 2.99 Å"}, "lowest_mixture_of_other_formulas": [{"formula": "LaB6", "space_group": "Pm-3m", "share_of_atoms": 0.808, "formation_energy_eV_per_atom": -0.628, "structure_is_from": "the Materials Project"}, {"formula": "LaCo2B2", "space_group": "I4/mmm", "share_of_atoms": 0.192, "formation_energy_eV_per_atom": -0.437, "structure_is_from": "the Materials Project"}], "energy_above_that_mixture_meV_per_atom": -30}, "structure": {"cell": {"a": 5.671, "b": 11.288, "c": 4.225}, "sites": [["La", "4g", 0.2002, 0.3659, 0], ["Co", "2b", 0, 0, 0.5], ["B", "4h", 0.035, 0.1867, 0.5], ["B", "4h", 0.1288, 0.541, 0.5], ["B", "4h", 0.157, 0.6969, 0.5], ["B", "8i", 0.1996, 0.1121, 0.2029]], "relaxed_in": "r²SCAN", "before_relaxation": {"source": "a calculated one from the Alexandria database", "space_group": "Pbam", "cell": {"a": 5.677, "b": 11.303, "c": 4.223}, "sites": [["La", "4g", 0.2001, 0.3656, 0], ["Co", "2b", 0, 0, 0.5], ["B", "4h", 0.0362, 0.1871, 0.5], ["B", "4h", 0.1278, 0.5411, 0.5], ["B", "4h", 0.1554, 0.697, 0.5], ["B", "8i", 0.2009, 0.1127, 0.2022]]}}, "notes_on_the_results": {"notes": ["The relaxed crystal is itself among the listed phases, one from Alexandria.", "No lower state came from starting with parallel or opposed spins."]}, "run_times": {"relaxation_and_ground_state": ["The learned potential PET-OMat, first guess at the structure, which DFT may not use (26 atoms): 9 s on 4 vCPUs (AMD EPYC).", "r²SCAN single point, 3 runs (26 atoms): from 18 s (126 k-points, light settings) to 23 s (32 k-points, spin-polarised) on 4 vCPUs (AMD EPYC), summing to 62 s.", "r²SCAN single point, 10 runs: from 8 s (26 atoms, 144 k-points, light settings) to 44 s (52 atoms, 72 k-points, spin-polarised, light settings) on 16 vCPUs, summing to 3.1 min.", "r²SCAN relaxation (26 atoms, 140 k-points, 6 steps): 19 s on 16 vCPUs (AMD EPYC).", "r²SCAN single point with band energies (26 atoms, 180 k-points, bands at 156 k-points): 27 s on 16 vCPUs (AMD EPYC).", "Together these used 66 vCPU-minutes."]}}